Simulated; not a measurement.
{"formula": "CeIr2Si2", "space_group": "P4/nmm", "property": "relaxed structure and formation energy", "method": {"name": "r²SCAN", "program": "dft", "known_error": "On alloys and other crystals with few anions or none in our tests, it missed measured formation enthalpies by 0.05 eV per atom and volumes by 1.5% on average."}, "notes": ["A learned potential took the relaxation's first steps, and DFT finished it. No distortion of lower symmetry was looked for, except any that an order of spins or orbitals brings, so the crystal may be unstable against one.", "The values with spin–orbit coupling rest on a further run, with no atom moved and the spins started along c. All the others leave it out.", "The hull is built from a list of measured and predicted phases of these elements, in the same method. Most of those were relaxed by a learned potential and then loosely by DFT, which in a few left the potential's cell as it was.", "In our tests the cohesive energies of 22 transition metals missed by 0.4 eV per atom on average, and a compound carries its elements' errors in proportion.", "The states at the Fermi level are averaged over about 0.1 eV.", "A label such as Ir1 counts that element's sites, in the structure's order.", "The formation energy is relative to fcc Ce, fcc Ir and diamond Si.", "r²SCAN leaves the 4f electron of trivalent Ce at the Fermi level, which can make an insulator a metal. A partly filled 4f shell has several states in r²SCAN, and a calculation can end in one that is up to 0.1 eV per atom above the lowest.", "r²SCAN can give a metal moments that are too large, or that the real one lacks, and can choose the wrong order.", "The moment on Ce is the spin alone, without the orbital moment, which opposes the spin and is usually larger."], "caution": "Some of these results are doubtful; see the notes after them.", "structure": {"origin_choice": 2, "cell": {"a": 4.157, "c": 9.859}, "sites": [["Ce", "2c", 0.25, 0.25, 0.2564], ["Ir", "2a", 0.75, 0.25, 0], ["Ir", "2c", 0.25, 0.25, 0.6274], ["Si", "2b", 0.75, 0.25, 0.5], ["Si", "2c", 0.25, 0.25, 0.8708]], "relaxed_in": "r²SCAN", "before_relaxation": {"source": "a calculated one from the Materials Project", "space_group": "P4/nmm", "origin_choice": 2, "cell": {"a": 4.161, "c": 9.87}, "sites": [["Ce", "2c", 0.25, 0.25, 0.2556], ["Ir", "2a", 0.75, 0.25, 0], ["Ir", "2c", 0.25, 0.25, 0.6271], ["Si", "2b", 0.75, 0.25, 0.5], ["Si", "2c", 0.25, 0.25, 0.8706]]}}, "values": {"formation_energy_eV_per_atom": -1.128, "energy_above_hull_meV_per_atom": 0, "cohesive_energy_eV_per_atom": 6.64, "band_gap_eV": 0.0, "states_at_fermi_level_per_eV_per_atom": 0.62, "unenhanced_sommerfeld_coefficient_mJ_per_K2_per_mol_of_atoms": 1.46, "density_g_per_cm3": 11.32, "volume_Å3_per_atom": 17.04, "magnetic_order": "antiferromagnetic", "kind_of_order_is_decided_in_this_method": false, "net_moment_μB_per_formula_unit": 0.0, "formation_energy_with_spin_orbit_eV_per_atom": -1.122, "band_gap_with_spin_orbit_eV": 0.0, "states_at_fermi_level_with_spin_orbit_per_eV_per_atom": 0.57, "dimensions_of_bonding": 3, "is_polar": false, "nearest_neighbours_Å": {"Ir–Si": 2.4, "Ce–Ir": 3.15}, "neighbours": {"Ce": "8 Ir (4 at 3.15 and 4 at 3.27 Å) and 8 Si (4 at 3.18 and 4 at 3.20 Å) [1 more Si at 3.80 Å]", "Ir1": "4 Si at 2.44 Å, 4 Ir at 2.94 Å and 4 Ce at 3.27 Å", "Ir2": "5 Si (1 at 2.40 and 4 at 2.43 Å) and 4 Ce at 3.15 Å", "Si1": "4 Ir at 2.43 Å, 4 Si at 2.94 Å and 4 Ce at 3.18 Å", "Si2": "5 Ir (1 at 2.40 and 4 at 2.44 Å) and 4 Ce at 3.20 Å [1 more Ce at 3.80 Å]"}, "lowest_mixture_of_other_formulas": [{"formula": "Ce4Ir13Si9", "space_group": "Pmmn", "share_of_atoms": 0.371, "formation_energy_eV_per_atom": -1.046, "structure_is_by_analogy": true}, {"formula": "Ce2Ir3Si3", "space_group": "Pmmn", "share_of_atoms": 0.343, "formation_energy_eV_per_atom": -1.11, "structure_is_by_analogy": true}, {"formula": "Ce2Ir3Si5", "space_group": "Ibam", "share_of_atoms": 0.286, "formation_energy_eV_per_atom": -1.038, "structure_is_from": "the Materials Project"}], "energy_above_that_mixture_meV_per_atom": -63}, "measured": ["Measured on CeIr2Si2 (phase not stated): Sommerfeld coefficient 12 mJ/(K²·mol of atoms).", "Measured on CeIr2Si2 (phase not stated): band gap 0 eV (a metal, no gap).", "Measured on CeSi2Ir2 (I4/mmm): volume 17.00 Å³/atom (diffraction)."], "notes_on_the_results": {"notes": ["Another structure of this formula, a measured one (COD 1535978) in space group I4/mmm, lies 2 meV per atom above the crystal, which counts as a tie, and has nearly the same volume.", "The relaxed crystal is itself among the listed phases, one from the Materials Project, and the Materials Project or the COD lists a sample in its space group.", "The magnetic order is undecided, since the lowest states are too close to rank with confidence."]}, "run_times": {"relaxation_and_ground_state": ["r²SCAN single point, 4 runs (10 atoms): from 33 s (256 k-points, light settings) to 2.0 min (256 k-points, spin-polarised, light settings) on 4 vCPUs (AMD EPYC), summing to 4.5 min.", "r²SCAN single point, 8 runs (spin-polarised): from 31 s (10 atoms, 576 k-points) to 2.0 min (20 atoms, 288 k-points) on 16 vCPUs (AMD EPYC), summing to 9.3 min.", "r²SCAN relaxation (10 atoms, 256 k-points, spin-polarised, 5 steps): 69 s on 16 vCPUs (AMD EPYC).", "r²SCAN single point with band energies (20 atoms, 288 k-points, bands at 96 k-points, spin-polarised): 81 s on 16 vCPUs (AMD EPYC).", "r²SCAN single point with density of states (20 atoms, 50 k-points, 400-point k-mesh for the density of states, spin-polarised): 30 s on 16 vCPUs (AMD EPYC).", "r²SCAN+SOC single point with density of states (20 atoms, 50 k-points, 400-point k-mesh for the density of states): 5.9 min on 16 vCPUs (AMD EPYC).", "Together these used 5.1 vCPU-hours."]}}